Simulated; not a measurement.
{"formula": "LiIr(SO4)2", "space_group": "C2/m", "property": "Mössbauer parameters", "of": {"nucleus": "193Ir"}, "method": {"name": "r²SCAN", "program": "dft", "known_error": "These runs use's own PAW data, which differ from the ground state's."}, "notes": ["Spin–orbit coupling is left out, which can move the gradients at and beside Ir. In our tests it moved some heavy elements' by next to nothing, and Bi's in Bi₂Se₃ by over half.", "Where the asymmetry is near 1, the signs and Vzz's axis say little.", "The remaining notes are on the crystal's structure and ground state.", "In our tests on compounds of Rh, Ir, Pd, Pt or Au with oxygen or a halogen, the gap in r²SCAN was typically 30 to 50% narrower than HSE06's, which may itself be too wide."], "structure": {"cell": {"a": 7.921, "b": 5.176, "c": 6.524, "beta": 92.04}, "sites": [["Li", "2a", 0, 0, 0], ["Ir", "2c", 0, 0, 0.5], ["S", "4i", 0.346, 0, 0.2664], ["O", "4i", 0.2413, 0, 0.0829], ["O", "4i", 0.2547, 0, 0.4611], ["O", "8j", 0.04, 0.2654, 0.7329]], "relaxed_in": "r²SCAN", "starting_structure": "a calculated one, made by putting other elements into a structure from the Materials Project or the Crystallography Open Database and relaxing it with the learned potential PET-OMat"}, "values": {"sites": {"Ir": {"isomer_shift_mm_per_s": -2.84, "quadrupole_splitting_mm_per_s": 0.9, "Vzz_1e21_V_per_m2": 5.29, "asymmetry": 0.82, "Vzz_axis": "at 72° to its shortest bond (to O)"}}}, "ground_state": {"method": "r²SCAN", "program": "dft", "energy_above_hull_meV_per_atom": 6, "magnetic_order": "none"}, "notes_on_the_results": {"notes": ["The parameters are for atoms at rest. Velocities are for the γ ray of 73 keV. The splitting has the sign of eQVzz, for the ground level's tabulated quadrupole moment Q of +751 mb (Stone, IAEA, INDC(NDS)-0833, 2021).", "By Löwdin's projections in the DFT code, Ir's d orbitals hold 7.26 electrons, and dxy + dx²−y² − (dxz + dyz)/2 − dz² is +0.02, with z along the axis of Vzz. These counts move charge from anions to cations, so they compare only between sites with like neighbours, and to about 0.03 electron. A positive imbalance makes Vzz more positive, but uneven p orbitals, which aren't counted, often outweigh it.", "The isomer shift is against Ir metal, from the density at the nucleus by a straight line that is fitted to the measured shifts of 7 sites. So few sites make the known error itself unsure, and five of them are complex ions, which we calculated in salts of our own choice."]}, "run_times": {"this_property": ["r²SCAN single point with electric field gradients (12 atoms, 288 k-points): 28 s on 4 vCPUs (Intel Xeon).", "r²SCAN single point (12 atoms, 288 k-points): 22 s on 4 vCPUs (Intel Xeon).", "Together these used 3.3 vCPU-minutes."]}}